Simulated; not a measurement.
{"formula": "Cu2Au2Zn3", "space_group": "R-3m", "property": "Bader charges", "method": {"name": "r²SCAN, with Bader's analysis of the density", "program": "our DFT code", "known_error": "In our tests on over 100 crystals, our DFT code's and VASP's mean charges of an element differed by 0.01 e in the median, and by about 0.3 e at most, in perchlorates, where our DFT code's match a calculation with all the electrons."}, "notes": ["Sites are numbered by element in the order of the structure's list, and are given only where an element's atoms differ by 0.05 e or more.", "A Bader charge is not an oxidation state: in a salt it's usually smaller, and in an alloy it also counts how the atoms share the space.", "Our own script averages the atoms' charges, and gives any maximum of the density on a bond between two like atoms of a non-metal or metalloid to those atoms.", "Electrons between the atoms, as in an electride, count as an atom's unless the density has a maximum there.", "The values leave out spin–orbit coupling."], "structure": {"cell": {"a": 4.343, "c": 18.403}, "sites": [["Cu", "6c", 0, 0, 0.1411], ["Au", "6c", 0, 0, 0.4227], ["Zn", "3a", 0, 0, 0], ["Zn", "6c", 0, 0, 0.2773]], "relaxed_in": "r²SCAN", "starting_structure": "a calculated one from the Alexandria database"}, "values": {"mean_charges_e": {"Cu": 0.14, "Au": -0.74, "Zn": 0.4}, "charges_of_unlike_sites_e": {"Zn1": 0.35, "Zn2": 0.43}, "mean_basin_volumes_Å3": {"Cu": 12.2, "Au": 19.8, "Zn": 12.0}}, "ground_state": {"method": "r²SCAN", "program": "our DFT code", "energy_above_hull_meV_per_atom": 71, "magnetic_order": "none"}, "run_times": {"this_property": ["Our DFT code, r²SCAN single point with Bader charges (7 atoms, 1,323 k-points): 22 s on 4 vCPUs (AMD EPYC)."]}}